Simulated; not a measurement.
{"formula": "KNaAuSb", "space_group": "Amm2", "property": "relaxed structure and formation energy", "method": {"name": "r²SCAN+rVV10", "program": "dft"}, "notes": ["A learned potential took the relaxation's first steps, and DFT finished it. No distortion of lower symmetry was looked for, except any that an order of spins or orbitals brings, so the crystal may be unstable against one.", "The values with spin–orbit coupling rest on a further run, with no atom moved. All the others leave it out.", "The hull is built from a list of measured and predicted phases of these elements, in the same method. Most of those were relaxed by a learned potential and then loosely by DFT, which in a few left the potential's cell as it was.", "In our tests the cohesive energies of 22 transition metals missed by 0.4 eV per atom on average, and a compound carries its elements' errors in proportion.", "A label such as Sb1 counts that element's sites, in the structure's order.", "The formation energy is relative to bcc K, bcc Na, fcc Au and rhombohedral Sb.", "Our list of phases has no other structure of this formula, so none was compared.", "Without spin–orbit coupling, a narrow gap in r²SCAN+rVV10 of a compound of Sb, Te, Hg or Tl can be too wide as well as too narrow."], "structure": {"cell": {"a": 6.115, "b": 9.906, "c": 7.754}, "sites": [["K", "4d", 0, 0.1751, 0], ["Na", "4e", 0.5, 0.1702, 0.3344], ["Au", "4c", 0.2525, 0, 0.6562], ["Sb", "2a", 0, 0, 0.3773], ["Sb", "2b", 0.5, 0, 0.9398]], "relaxed_in": "r²SCAN+rVV10", "before_relaxation": {"source": "a calculated one from the Open Quantum Materials Database", "space_group": "Amm2", "cell": {"a": 6.278, "b": 10.024, "c": 7.743}, "sites": [["K", "4d", 0, 0.1747, 0], ["Na", "4e", 0.5, 0.1722, 0.3351], ["Au", "4c", 0.2562, 0, 0.6593], ["Sb", "2a", 0, 0, 0.3822], ["Sb", "2b", 0.5, 0, 0.9472]]}}, "values": {"formation_energy_eV_per_atom": -0.509, "energy_above_hull_meV_per_atom": 37, "cohesive_energy_eV_per_atom": 2.67, "band_gap_eV": 0.71, "gap_is_direct": false, "least_direct_gap_eV": 0.92, "density_g_per_cm3": 5.39, "volume_Å3_per_atom": 29.35, "magnetic_order": "none", "formation_energy_with_spin_orbit_eV_per_atom": -0.503, "band_gap_with_spin_orbit_eV": 0.61, "least_direct_gap_with_spin_orbit_eV": 0.83, "dimensions_of_bonding": 3, "is_polar": true, "nearest_neighbours_Å": {"Au–Sb": 2.66, "K–Sb": 3.36, "Na–Sb": 3.37}, "neighbours": {"K": "4 Sb (1 at 3.36, 1 at 3.40 and 2 at 3.55 Å), 3 K (1 at 3.47 and 2 at 4.15 Å), 4 Au (2 at 3.53 and 2 at 3.77 Å) and 4 Na (2 at 3.65 and 2 at 4.01 Å)", "Na": "4 Sb (1 at 3.37, 1 at 3.49 and 2 at 3.51 Å), 4 Au (2 at 3.37 and 2 at 3.86 Å), 3 Na (1 at 3.37 and 2 at 4.19 Å) and 4 K (2 at 3.65 and 2 at 4.01 Å)", "Au": "2 Sb at 2.66 and 2.67 Å (179° apart), 2 Au at 3.03 and 3.09 Å, 4 Na (2 at 3.37 and 2 at 3.86 Å) and 4 K (2 at 3.53 and 2 at 3.77 Å)", "Sb1": "2 Au at 2.66 Å (71° apart), 4 K (2 at 3.36 and 2 at 3.40 Å) and 4 Na at 3.51 Å", "Sb2": "2 Au at 2.67 Å (69° apart), 4 Na (2 at 3.37 and 2 at 3.49 Å) and 4 K at 3.55 Å"}, "lowest_mixture_of_other_formulas": [{"formula": "K2AuSb", "space_group": "Cmcm", "share_of_atoms": 0.5, "formation_energy_eV_per_atom": -0.582, "structure_is_from": "the Materials Project"}, {"formula": "Na2AuSb", "space_group": "Cmcm", "share_of_atoms": 0.5, "formation_energy_eV_per_atom": -0.508, "structure_is_from": "the Materials Project"}], "energy_above_that_mixture_meV_per_atom": 37}, "notes_on_the_results": {"notes": ["No moments survive from a start with parallel spins.", "The band gap is indirect, from the zone-boundary point k = (0, 1, 0) to Γ. The least direct gap lies at the zone-boundary point k = (0, 1, 0). Here k is in the reciprocal axes of the conventional cell."], "on_the_method": {"known_error": "On compounds with a large volume per atom in our tests, it missed measured formation enthalpies by 0.06 eV per atom and volumes by 1.7% on average. Its competing phases and elements may have used any of our builds. Put on one zero, their energies agreed within 0.13 meV per atom in nine of ten, but about one magnetic run in fifty ended in another state."}}, "run_times": {"relaxation_and_ground_state": ["The learned potential PET-MAD, first guess at the structure, which DFT may not use (8 atoms): 11 s on 4 vCPUs (AMD EPYC).", "r²SCAN+rVV10 single point, 4 runs (8 atoms): from 18 s (48 k-points) to 52 s (192 k-points) on 4 vCPUs (Intel Xeon), summing to 2.4 min.", "r²SCAN+rVV10 relaxation (8 atoms, 105 k-points, 7 steps): 18 s on 16 vCPUs (Intel Xeon).", "r²SCAN+rVV10 single point with band energies (8 atoms, 96 k-points, bands at 115 k-points): 16 s on 16 vCPUs (Intel Xeon).", "r²SCAN+rVV10 single point with band energies (8 atoms, 96 k-points, bands at 20 k-points): 31 s on 4 vCPUs (Intel Xeon).", "r²SCAN+rVV10+SOC single point with band energies (8 atoms, 48 k-points, bands at 11 k-points): 13 s on 16 vCPUs (Intel Xeon).", "Together these used 25 vCPU-minutes."]}}